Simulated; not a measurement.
{"formula": "PmCu3S3", "space_group": "R-3", "property": "effective masses", "method": {"name": "r²SCAN without spin–orbit coupling or phonons, as the bare bands' conductivity masses, averaged over each edge's carriers at 300 K", "program": "Our DFT code and BoltzTraP2 26.3.1", "known_error": "We have no test with 4f electrons in the core, and in our tests against HSE06 with spin–orbit coupling, r²SCAN's mean masses were 8% off for the electrons of 12 semiconductors and 13% off for the holes of nine, which were mostly too light."}, "notes": ["A carrier's mass is the harmonic mean over directions.", "The distance to the next band is the least at one k-point, among the states within 0.1 eV of the edge.", "Real 4f levels, which are left out, can lie within the gap, and then take the place of a band edge.", "Spin–orbit coupling splits a degenerate valence top, and can make the holes' density-of-states mass lighter.", "Coordinates of k are in the reciprocal axes of the conventional cell.", "The remaining notes are on the crystal's structure and ground state.", "Pm is calculated as trivalent, with its 4f electrons held in the core, so their moment and levels are left out. Its PAW file is pslibrary's, regenerated with an added f projector that was set by agreement with VASP.", "r²SCAN puts Cu's and Ag's filled d levels too high, so such a compound's gap is typically 0.6 to 1.1 eV too narrow, and can close."], "values": {"electron_mass_mₑ": 0.72, "electron_masses_by_direction_mₑ": {"in the ab plane": 0.78, "along c": 0.62}, "electron_density_of_states_mass_mₑ": 1.8, "effective_density_of_conduction_states_at_300_K_per_cm3": 6e+19, "conduction_bottom_at": "zone-boundary point k = (0.5, 0, 0.5)", "distance_to_the_next_conduction_band_eV": 0.3, "hole_mass_mₑ": 0.64, "hole_masses_by_direction_mₑ": {"in the ab plane": 0.51, "along c": 1.3}, "hole_density_of_states_mass_mₑ": 1.2, "effective_density_of_valence_states_at_300_K_per_cm3": 3.2e+19, "valence_top_at": "Γ", "distance_to_the_next_valence_band_eV": 0.0}, "structure": {"cell": {"a": 6.714, "c": 19.502}, "sites": [["Pm", "6c", 0, 0, 0.1665], ["Cu", "18f", -0.0004, 0.3409, 0.3768], ["S", "18f", 0.0007, 0.6703, 0.413]], "relaxed_in": "r²SCAN", "starting_structure": "a calculated one from the Alexandria database"}, "ground_state": {"method": "r²SCAN", "program": "our DFT code", "energy_above_hull_meV_per_atom": 16, "magnetic_order_without_4f_moments": "none"}, "notes_on_the_results": {"notes": ["Two bands meet at the valence top, to within 5 meV."]}, "run_times": {"this_property": ["Our DFT code, r²SCAN single point with band energies (14 atoms, 50 k-points, bands at 40 k-points): 33 s on 4 vCPUs (Intel Xeon).", "Our DFT code, r²SCAN single point with band energies, 5 runs (14 atoms, 50 k-points): from 8 s (bands at 167 k-points) to 64 s (bands at 320 k-points) on 16 vCPUs, summing to 2.1 min.", "BoltzTraP2, band interpolation and Boltzmann transport (14 atoms, 5 bands, 693 irreducible k-points): 29 s on 4 vCPUs (Intel Xeon).", "Together these used 38 vCPU-minutes."]}}